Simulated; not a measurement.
{"formula": "CaLaNS", "space_group": "R3m", "property": "phonon spectrum", "method": {"name": "harmonic phonons by finite displacements in r²SCAN", "program": "The DFT code for the forces and phonopy 4.13 for the interpolation, with our own scripts for the force constants and sums", "known_error": "In our tests of r²SCAN on insulators without moments, the highest optical frequency at Γ, without any longitudinal shift, was typically 1.3% from the measured one (91 crystals) and the entropy at 298 K 1.2% (62), with nine in ten within about 6 and 4%, but one soft polar mode was 30% too low."}, "notes": ["The force constants are from frozen waves at 8 distinct wavevectors, on a superlattice that is at least 15 Å across.", "The LO–TO splitting is from Born charges and ε∞ found by perturbation theory with r²SCAN.", "The optical frequencies at Γ are without the shift of the longitudinal modes.", "The sums over the modes are given whether or not the crystal survives to each temperature, and leave out anharmonicity and thermal expansion.", "An instability between the calculated wavevectors could be missed, as could a weak one to a uniform strain.", "The Debye temperature is that of a Debye spectrum with the same mean frequency, and can lie far from the usual one, which rests on the sound waves.", "The dispersion's lines are in the reciprocal axes of the conventional cell, and run from Γ up to the wave that doubles the primitive cell. A point with * is interpolated, which is least sure for the lowest branches, and can make a real mode imaginary. At ζ = 0 the longitudinal modes have their shift for that direction.", "Wavevectors q are in the reciprocal axes of the conventional cell.", "The remaining notes are on the crystal's structure and ground state.", "The gap in r²SCAN is typically 20 to 30% too narrow, by our tests."], "structure": {"cell": {"a": 3.855, "c": 19.351}, "sites": [["Ca", "3a", 0, 0, 0], ["La", "3a", 0, 0, 0.4754], ["N", "3a", 0, 0, 0.7494], ["S", "3a", 0, 0, 0.2471]], "relaxed_in": "r²SCAN", "starting_structure": "a calculated one from the Alexandria database"}, "values": {"has_imaginary_modes": false, "highest_frequency_cm-1": 470, "optical_frequencies_at_gamma_cm-1": [113, 113, 206, 206, 230, 256, 256, 262, 399], "highest_longitudinal_frequency_at_gamma_cm-1": 469, "frequencies_at_zone_boundary_cm-1": {"q = (0, 0, 3/2)": [61, 61, 97, 97, 115, 194, 215, 215, 252, 252, 349, 470], "q = (1/2, 0, 1/2)": [87, 106, 132, 163, 177, 189, 226, 248, 252, 274, 329, 439], "q = (0, 1/2, 1)": [96, 101, 130, 143, 174, 212, 222, 243, 256, 258, 329, 434]}, "dispersion_cm-1": {"(ζ, 0, 0)": {"ζ = 0": [0, 0, 0, 113, 114, 206, 230, 234, 256, 262, 399, 447], "ζ = 3/8*": [80, 101, 131, 157, 172, 193, 225, 249, 249, 264, 340, 443], "ζ = 3/4": [78, 80, 118, 124, 156, 207, 212, 235, 240, 257, 382, 424], "ζ = 9/8*": [55, 70, 94, 108, 127, 205, 217, 225, 248, 252, 377, 445], "ζ = 3/2": [96, 101, 130, 143, 174, 212, 222, 243, 256, 258, 329, 434]}, "(ζ, ζ, 0)": {"ζ = 0": [0, 0, 0, 113, 114, 206, 230, 234, 256, 262, 399, 447], "ζ = 1/6*": [82, 89, 121, 145, 155, 205, 225, 238, 242, 275, 361, 440], "ζ = 1/4": [103, 120, 144, 167, 175, 184, 228, 240, 248, 299, 332, 426], "ζ = 1/3*": [96, 136, 139, 172, 178, 188, 236, 248, 250, 314, 322, 414], "ζ = 1/2": [96, 101, 130, 143, 174, 212, 222, 243, 256, 258, 329, 434]}, "(0, 0, ζ)": {"ζ = 0": [0, 0, 0, 113, 113, 206, 206, 247, 256, 256, 336, 469], "ζ = 3/8*": [20, 20, 37, 111, 111, 208, 208, 240, 255, 255, 338, 469], "ζ = 3/4*": [39, 39, 72, 107, 107, 211, 211, 224, 254, 254, 343, 470], "ζ = 9/8*": [54, 54, 101, 101, 102, 204, 214, 214, 253, 253, 347, 470], "ζ = 3/2": [61, 61, 97, 97, 115, 194, 215, 215, 252, 252, 349, 470]}}, "density_of_states": {"bin_width_cm-1": 25, "percent_of_modes": [0, 1, 3, 10, 8, 10, 8, 6, 8, 16, 10, 2, 2, 4, 2, 2, 2, 6, 0]}, "mean_frequency_cm-1": 215, "mean_frequency_by_element_cm-1": {"Ca": 185, "La": 127, "N": 323, "S": 225}, "debye_temperature_of_the_mean_frequency_K": 412, "widest_gap_cm-1": 14, "branch_groups": [{"branches": 11, "range_cm-1": [0, 399], "kinetic_energy_percent": {"La": 27, "Ca": 27, "S": 27, "N": 19}}, {"branches": 1, "range_cm-1": [413, 470], "kinetic_energy_percent": {"N": 88}}], "zero_point_energy_meV_per_atom": 39.9, "vibrational_free_energy_meV_per_atom": {"50 K": 40, "100 K": 37, "200 K": 22, "298 K": -2, "600 K": -119, "1000 K": -333}, "vibrational_entropy_J_per_K_mol_atoms": {"50 K": 2.1, "100 K": 8.1, "200 K": 19.8, "298 K": 28.3, "600 K": 44.8, "1000 K": 57.3}, "isochoric_heat_capacity_J_per_K_mol_atoms": {"50 K": 4.9, "100 K": 12.8, "200 K": 20.1, "298 K": 22.5, "600 K": 24.3, "1000 K": 24.7}, "isochoric_specific_heat_at_298_K_J_per_g_K": 0.4, "mean_on_site_force_constant_N_per_m": {"Ca": 92, "La": 160, "N": 93, "S": 102}, "rms_displacement_along_one_axis_at_298_K_Å": {"Ca": 0.096, "La": 0.074, "N": 0.097, "S": 0.086}, "rms_displacement_along_one_axis_at_0_K_Å": {"Ca": 0.052, "La": 0.034, "N": 0.065, "S": 0.051}, "rms_displacement_by_axis_at_298_K_Å": {"Ca": {"c": 0.083, "perpendicular to c": 0.101}, "La": {"c": 0.078, "perpendicular to c": 0.073}, "N": {"c": 0.094, "perpendicular to c": 0.098}, "S": {"c": 0.084, "perpendicular to c": 0.087}}}, "ground_state": {"method": "r²SCAN", "program": "dft", "energy_above_hull_meV_per_atom": 65, "magnetic_order": "none"}, "notes_on_the_results": {"notes": ["The zone's boundary is listed only where a wave doubles the cell. The softest mode there has 90% of its kinetic energy on La, and moves the atoms mostly perpendicular to c. La moves furthest."]}, "run_times": {"this_property": ["r²SCAN single point, 29 runs: from 5 s (4 atoms, 256 k-points) to 23 s (8 atoms, 128 k-points) on 4 vCPUs (AMD EPYC), summing to 7.2 min.", "r²SCAN single point, 28 runs (16 atoms, 64 k-points): 8 to 14 s each on 16 vCPUs (AMD EPYC), summing to 4.8 min.", "r²SCAN DFPT permittivity and Born charges with their ground state (4 atoms, 196 k-points, further k-points of its own for the field's response): 14 s on 4 vCPUs (AMD EPYC).", "phonopy, phonon spectrum and thermal properties from given force constants (4 atoms): 2 s on 4 vCPUs (Intel Xeon).", "phonopy, phonon density of states from given force constants (4 atoms): 1 s on 4 vCPUs (Intel Xeon).", "phonopy, phonon dispersion from given force constants (4 atoms): 2 s on 4 vCPUs (Intel Xeon).", "Together these used 1.8 vCPU-hours."]}}